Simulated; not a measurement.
{"formula": "MgNbTeO6", "space_group": "P-31c", "property": "orbital make-up of the electronic states", "method": {"name": "r²SCAN, with Löwdin's projections of the states", "program": "our DFT code", "known_error": "In our tests on 61 crystals, our DFT code and VASP agreed within 0.05 eV on a centre and 1 point on a share nine times in ten, but another choice of orbitals often changes a share by 10 to 60% of itself, and typically moves a centre by 0.1 eV, or by 0.3 for an early metal's d and 0.7 for a metal's p."}, "notes": ["Our DFT code projects the states on free atoms' orbitals, made orthogonal by Löwdin's method, and our own script averages over energy, so counts and shares are approximate.", "A shell's centre is the mean energy of the middle 80% of its filled states, over all its element's atoms, and its marks are the means around their 10% and 90% points. Its count includes its share of the bonds, so a formally empty shell has one too.", "What a shell has below the lowest energy that is counted, as in the 2s bands of N, O and F, is left out, so its count can be short.", "Energies are from the Fermi level, and states are counted down to −12 eV, or −17 for Te 5s. A shell may have gaps between its marks, so its centre is a mean and needn't be a level. Weight in a distant band can pull a mark far out, and the centre too.", "Densities of states are of both spins, and are converged to about 5%, except beside narrow peaks and in dips. Those at the Fermi level are averaged over about 0.1 eV, so beside a steep edge they take in its tail.", "The rest of the states lies in shells that aren't named, such as most elements' outer s, or in no orbital, as between the atoms. Most metals' empty p shells aren't projected on, so their neighbours' counts and shares take in part of that weight.", "These states are calculated without spin–orbit coupling, which would split Te 5p.", "The remaining notes are on the crystal's structure and ground state.", "Without a U, r²SCAN can turn an insulating oxide or halide with moments into a metal.", "r²SCAN can give a metal moments that are too large, or that the real one lacks, and can choose the wrong order."], "caution": "Some of these results are doubtful; see the notes after them.", "structure": {"cell": {"a": 5.266, "c": 8.958}, "sites": [["Mg", "2b", 0, 0, 0], ["Nb", "2c", "1/3", "2/3", 0.25], ["Te", "2d", "2/3", "1/3", 0.25], ["O", "12i", 0.002, 0.3494, 0.1324]], "relaxed_in": "r²SCAN", "starting_structure": "a calculated one from the Alexandria database"}, "values": {"filled_shells": {"Nb 4d": {"electrons_per_atom": 2.5, "centre_eV": -5.58, "lower_mark_eV": -7.9, "upper_mark_eV": -1.7}, "Te 5s": {"electrons_per_atom": 1.1, "centre_eV": -9.6, "lower_mark_eV": -12.0, "upper_mark_eV": -0.1}, "Te 5p": {"electrons_per_atom": 1.4, "centre_eV": -7.45, "lower_mark_eV": -8.1, "upper_mark_eV": -5.5}, "O 2p": {"electrons_per_atom": 5.0, "centre_eV": -4.66, "lower_mark_eV": -7.4, "upper_mark_eV": -2.9}}, "states_at_the_fermi_level_per_eV_per_atom": 0.085, "mean_states_per_eV_per_atom_in_ranges_from_the_fermi_level": {"−1.5 to 0 eV": 0.072, "−0.3 to 0 eV": 0.35, "0 to 0.3 eV": 0.15, "0 to 1.5 eV": 0.076}, "shares_at_the_fermi_level_percent": {"O 2p": 43, "Nb 4d": 25, "Te 5s": 25, "the rest": 6}, "states_at_the_fermi_level_per_eV_per_atom_of_its_element": {"Nb 4d": 0.2, "Te 5s": 0.19, "Te 5p": 0.002, "O 2p": 0.055}}, "ground_state": {"method": "r²SCAN", "program": "our DFT code", "energy_above_hull_meV_per_atom": 213, "magnetic_order": "ferromagnetic", "kind_of_order_is_decided_in_this_method": false}, "notes_on_the_results": {"notes": ["Averaged over about 0.1 eV, the curve that gives the ranges' means has 0.225 at its own Fermi level, so the figures at the Fermi level depend much on how the states are smeared and sampled.", "Within 1.5 eV of the Fermi level the density of states, per eV and atom and averaged over about 0.1 eV, is highest (0.43) at −0.10 eV. It stays above half of that from −0.23 to +0.03 eV. Unaveraged, it is under 0.002, as in a gap or a very light band, from about −2.38 to −0.48 eV.", "The remaining notes are on the crystal's structure and ground state.", "The magnetic order is undecided, since the lowest states are too close to rank with confidence.", "The Nb ions lie on a symmetry axis and, by a rough count from the net moment, may have their d level partly filled, and no run started from a Jahn–Teller distortion that alternates from ion to ion. So r²SCAN could have missed a gap that needs such a distortion, or an order of the orbitals or charges.", "By the formula's charges, its Te has a partly filled s shell, so in the real crystal those ions may split into two valences, and have no moments. In our tests the lowest forms of BaBiO₃, SrBiO₃ and BiO₂ had two Bi sites and no moments."]}, "run_times": {"this_property": ["Our DFT code, r²SCAN single point with density of states (18 atoms, 256 k-points, 1,800-point k-mesh for the density of states, spin-polarised): 67 s on 16 vCPUs (Intel Xeon)."]}}